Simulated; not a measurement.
{"formula": "Pd3Tl", "space_group": "I4/mmm", "property": "orbital make-up of the electronic states", "method": {"name": "r²SCAN, with Löwdin's projections of the states", "program": "our DFT code", "known_error": "In our tests on 61 crystals, our DFT code and VASP agreed within 0.05 eV on a centre and 1 point on a share nine times in ten, but another choice of orbitals often changes a share by 10 to 60% of itself, and typically moves a centre by 0.1 eV, or by 0.3 for an early metal's d and 0.7 for a metal's p."}, "notes": ["Our DFT code projects the states on free atoms' orbitals, made orthogonal by Löwdin's method, and our own script averages over energy, so counts and shares are approximate.", "A shell's centre is the mean energy of the middle 80% of its filled states, over all its element's atoms, and its marks are the means around their 10% and 90% points. Its count includes its share of the bonds, so a formally empty shell has one too.", "Energies are from the Fermi level, and states are counted down to −12 eV, or −17 for Tl 6s and Tl 6p. A shell may have gaps between its marks, so its centre is a mean and needn't be a level. Weight in a distant band can pull a mark far out, and the centre too.", "Densities of states are of both spins, and are converged to about 5%, except beside narrow peaks and in dips. Those at the Fermi level are averaged over about 0.1 eV, so beside a steep edge they take in its tail.", "The rest of the states lies in shells that aren't named, such as most elements' outer s, or in no orbital, as between the atoms. Most metals' empty p shells aren't projected on, so their neighbours' counts and shares take in part of that weight.", "These states are calculated without spin–orbit coupling, which would split Tl 6p."], "caution": "The crystal's structure or ground state is in some doubt; see the notes after the results.", "values": {"filled_shells": {"Pd 4d": {"electrons_per_atom": 9.4, "centre_eV": -2.43, "lower_mark_eV": -4.1, "upper_mark_eV": -0.8}, "Tl 6s": {"electrons_per_atom": 1.3, "centre_eV": -7.22, "lower_mark_eV": -8.5, "upper_mark_eV": -2.0}, "Tl 6p": {"electrons_per_atom": 1.9, "centre_eV": -3.45, "lower_mark_eV": -5.2, "upper_mark_eV": -0.9}}, "states_at_the_fermi_level_per_eV_per_atom": 0.33, "mean_states_per_eV_per_atom_in_ranges_from_the_fermi_level": {"−1.5 to 0 eV": 1.43, "−0.3 to 0 eV": 0.43, "0 to 0.3 eV": 0.32, "0 to 1.5 eV": 0.32}, "shares_at_the_fermi_level_percent": {"Pd 4d": 61, "Tl 6p": 22, "Tl 6s": 5, "the rest": 12}, "states_at_the_fermi_level_per_eV_per_atom_of_its_element": {"Pd 4d": 0.27, "Tl 6s": 0.064, "Tl 6p": 0.29}}, "structure": {"cell": {"a": 4.174, "c": 7.585}, "sites": [["Pd", "2a", 0, 0, 0], ["Pd", "4d", 0, 0.5, 0.25], ["Tl", "2b", 0, 0, 0.5]], "relaxed_in": "r²SCAN", "starting_structure": "a calculated one from the Materials Project"}, "ground_state": {"method": "r²SCAN", "program": "our DFT code", "energy_above_hull_meV_per_atom": 6, "magnetic_order": "none"}, "notes_on_the_results": {"notes": ["Within 1.5 eV of the Fermi level the density of states, per eV and atom and averaged over about 0.1 eV, is highest (2.67) at −1.45 eV. Within 1.5 eV of the Fermi level it is lowest (0.28) at +0.55 eV.", "The remaining notes are on the crystal's structure and ground state.", "The crystal lies 6 meV per atom above another structure of this formula, one from the Materials Project in space group I4/mmm too but with its atoms arranged differently."]}, "run_times": {"this_property": ["Our DFT code, r²SCAN single point with density of states (4 atoms, 10×10×10 k-mesh, 18×18×18 k-mesh for the density of states): 23 s on 4 vCPUs (AMD EPYC)."]}}